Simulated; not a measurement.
{"formula": "BaSnO3", "space_group": "Pm-3m", "property": "the elastic constants, and the bulk, shear and Young's moduli, in a hybrid", "method": {"name": "small strains in a hybrid, starting from the crystal as relaxed in PBE0", "program": "dft", "run_in": "PBE0", "as_run": ["The DFT code strained the relaxed crystal in PBE0. Its stresses are corrected for a coarse k-mesh by runs of r²SCAN."], "in_general": "The crystal is strained slightly along each independent direction, in the hybrid that relaxed it and its own magnetic order. Each cell's atoms are relaxed on a coarse k-mesh, and r²SCAN's change of stress on a fine one corrects for that, except in a magnetic or correlated insulator, or where a strain nearly closes r²SCAN's gap. The moduli are Hill's means at 0 K. The DFT code relaxes the crystal and each strained cell's atoms, and gives the stresses. Our own scripts combine them and fit the constants."}, "notes": ["The DFT code strained the relaxed crystal in PBE0. Its stresses are corrected for a coarse k-mesh by runs of r²SCAN."], "structure": {"cell": {"a": 4.121}, "sites": [["Ba", "1a", 0, 0, 0], ["Sn", "1b", 0.5, 0.5, 0.5], ["O", "3c", 0, 0.5, 0.5]], "relaxed_in": "PBE0", "starting_structure": "a measured one from the Crystallography Open Database"}, "values": {"bulk_modulus_in_GPa": 161, "shear_modulus_in_GPa": 103, "Young's_modulus_in_GPa": 254}, "notes_on_the_results": {"notes": ["Elastic constants in GPa (atoms relaxed under strains of about 1%): C₁₁ = 295, C₁₂ = 94.2, C₄₄ = 104.", "A polycrystal, by Hill's mean: bulk modulus 161 GPa, shear modulus 103 GPa, Young's modulus 254 GPa, Poisson's ratio 0.24.", "Held at the hybrid's lattice and not its own, and with its atoms relaxed, r²SCAN gives a bulk modulus of 164 GPa and a shear modulus of 105 GPa."]}, "run_times": {"this_calculation": ["r²SCAN relaxation in a fixed cell for the elastic constants, 3 runs (5 atoms, 256 k-points, 1 step): 2 to 4 s each on 4 vCPUs (AMD EPYC), summing to 10 s.", "PBE0 relaxation in a fixed cell for the elastic constants, 2 runs (5 atoms, 5×5×5 k-mesh, 1 step): 9 to 11 s each on 16 vCPUs (AMD EPYC).", "r²SCAN single point for the elastic constants, 4 runs (5 atoms): from 2 s (5×5×5 k-mesh) to 2 s (256 k-points) on 4 vCPUs (AMD EPYC), summing to 8 s.", "Together these used 6.5 vCPU-minutes."]}}